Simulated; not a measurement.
{"formula": "Sr2SnO4", "space_group": "I4/mmm", "property": "point defect", "of": {"defect": "interstitial Sr"}, "method": {"name": "HSE06 supercell at one k-point, with the atoms held where r²SCAN left them after a search in PBEsol, and corrected for its size", "program": "VASP 6.6.1, with our DFT code for the band gap and the permittivities, and pydefect 0.10.1 for the correction", "known_error": "This sort of defect wasn't checked systematically, but donors' levels deeper than 0.1 eV were 0.3 eV from measured ones on average, and anion vacancies' 0.5 eV."}, "notes": ["Charges from +2 to 0 were calculated, in a supercell of 63 atoms whose images lie 10.7 Å apart. There, at one mean-value k-point, away from Γ, VASP relaxed six defect structures with PBEsol, and then, with r²SCAN, the best at each charge that the defect held. A relaxation stops, often at its first step in the second functional, once it is predicted to gain under 4 meV more in the first or 8 meV in the second, and that gain is counted. One that runs out of steps may have up to 50 meV left. The size correction (after Kumagai and Oba) uses a static permittivity of 12 to 28 by axis.", "Only its likeliest places were calculated, so a lower one may have been missed. Only the nearest neighbours are listed, so longer bonds may be left out.", "The remaining notes are on the crystal's structure and ground state.", "The gap in r²SCAN is typically 20 to 30% too narrow, by our tests."], "caution": "Some of these results are doubtful; see the notes after them.", "values": {"host_band_gap_eV": 4.51, "stable_charges": [2, 1, 0], "further_charges_may_be_stable": true, "transition_levels": [{"charges": "+2/+1", "above_valence_band_eV": 4.46, "below_conduction_band_eV": 0.05, "kind": "shallow donor"}, {"charges": "+1/0", "above_valence_band_eV": 4.5, "below_conduction_band_eV": 0.01, "kind": "shallow donor"}]}, "structure": {"cell": {"a": 4.057, "c": 12.622}, "sites": [["Sr", "4e", 0, 0, 0.3537], ["Sn", "2a", 0, 0, 0], ["O", "4c", 0, 0.5, 0], ["O", "4e", 0, 0, 0.1633]], "relaxed_in": "r²SCAN", "starting_structure": "a calculated one from the Materials Project"}, "ground_state": {"method": "r²SCAN", "program": "our DFT code", "energy_above_hull_meV_per_atom": 6, "magnetic_order": "none"}, "notes_on_the_results": {"notes": ["VASP then ran HSE06 on two of the defect's structures and on the perfect cell, with the atoms held. Those are the states that were stable in r²SCAN or might become so, and the hybrid hasn't tested any other charge. The valence-band top is the perfect cell's highest level, moved by r²SCAN's step from its k-point to the true top, and the gap of 4.5 eV is HSE06's by our DFT code. These values leave out spin–orbit coupling, which hardly changes the ground state's gap.", "As the Fermi level rises through the gap, the defect's charge goes from +2 to +1, then 0. (+2/+1) is shallow: no deeper state of its electron was found, and a hydrogen-like model with a calculated band mass of 0.37 free-electron masses binds it by roughly 0.046 eV. (+1/0) is shallow: no deeper state of its electron was found, and a hydrogen-like model with a calculated band mass of 0.37 free-electron masses binds it by roughly 0.012 eV. No negative state was found to be stable in the gap.", "Counting from the valence-band top, the study from r²SCAN's energies, in the same gap, has (+2/+1) shallow, about 0.046 eV from the conduction-band bottom by a hydrogen-like model; (+1/0) shallow, about 0.012 eV from the conduction-band bottom by a hydrogen-like model.", "At a charge of +2, it has 6 O at 2.47 to 2.56 Å and 4 Sr at 2.87 Å.", "In HSE06 some of the charge is in a band at a charge of +1, so that state is left out.", "No run was made at a negative charge, since the search stops where PBEsol shows no level of the defect's own for more electrons, so such a state isn't ruled out.", "These further numbers aren't settled. A state at a charge of +1 isn't counted, since some of the charge is in a band. If it is counted, then by HSE06's own states, at +2 and +1, (+2/+1) lies 0.11 eV inside the conduction band. The energy of so spread an electron depends on the cell. At its one k-point, the perfect crystal's lowest empty level lies 0.61 eV above the conduction-band bottom, and the electron gains up to 0.14 eV by exchange with itself.", "A shallow level's depth isn't the hybrid's own, since the model takes its mass and permittivity from the study in r²SCAN. HSE06 often makes so wide a gap too narrow, by a few tenths of an eV or, in the widest, by over 2 eV, so levels may lie further from one edge or both than is given, and one just inside the true gap may be missed.", "The remaining notes are on the crystal's structure and ground state.", "The crystal lies 6 meV per atom above another structure of this formula, one from the Materials Project in space group P4_2/ncm."]}, "run_times": {"this_property": ["Our DFT code, r²SCAN single point (7 atoms, 100 k-points): 3 s on 4 vCPUs (AMD EPYC).", "Our DFT code, HSE06 single point with band energies (7 atoms, 75 k-points, bands at 2 k-points): 16 s on 16 vCPUs (AMD EPYC).", "Our DFT code, r²SCAN single point with band energies (7 atoms, 243 k-points, bands at 4 k-points): 4 s on 4 vCPUs (AMD EPYC).", "Our DFT code, r²SCAN DFPT Γ-point phonons, permittivity and Born charges with their ground state (7 atoms, 100 k-points, further k-points of its own for the field's response): 16 s on 4 vCPUs (AMD EPYC).", "pydefect, finite-size charge corrections, 7 runs: 2 to 3 s each on 4 vCPUs (AMD EPYC), summing to 16 s.", "Its runs, timed or not, include those on the perfect crystal, and the semilocal search for the defect's structures."]}}